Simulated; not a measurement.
{"material": "amorphous In₂O₃", "defect": "interstitial Ni", "method": "These results are calculated by density functional theory, in the hybrid HSE06 unless a key names another functional. The film is modelled by 6 periodic cells, with no surface, which were chosen from 8 for a low energy and a wide gap. First the learned potential PET-MAD-S 1.6 quenched them from the melt at about 60 K/ps, with springs to keep hot anions from pairing. r²SCAN then aged each by keeping whichever of over 100 local disturbances lowered it, and r²SCAN+rVV10 relaxed it to zero stress. Plain r²SCAN then relaxed its atoms once more. Each site is a random hollow of a cell. The film only relaxes about the defect, and isn't melted or annealed with it, so an impurity that was there during growth may be bonded otherwise. The search can move the defect by a bond or more, and to another place at each charge. Our plane-wave PAW DFT code relaxed each charge at fixed volume and spin, first in r²SCAN (500 eV) from distorted starts and from the neighbouring charges' structures, and then in HSE06 (450 eV) from the best of those, and at some sites also from the bond that two holes make in the cell with nothing added, at the k-point (¼, ¼, ¼), with Γ too for the band edges. Spin–orbit coupling and zero-point motion are left out. Charged cells have Kumagai and Oba's correction, and vertical levels that of Gake et al., both in our own code, with the film's dielectric constants from perturbation theory in r²SCAN, at Γ in one to three of its cells. A carrier that is trapped away from the defect gets a point charge of its own, even in a neutral cell. Where such a neutral has one pair and no spin, the defect's point charge is shifted by the dipole of the ions' moves. With a distant carrier the correction is rough, and can be off by more than the error stated below.", "known_error": "In our tests, mostly on vacancies, H and main-group guests in oxides and nitrides, a site's thermodynamic level in HSE06 moved by 0.05 eV in VASP at the same structures (root mean square), by 0.2 in a cell four times as large, and by 0.2 with 60% more starts, which moved a mean of six sites by 0.1. Most hardly moved, and a few by 1 eV or more. Those starts moved HSE06's vertical levels by 0.4 eV, and formation energies in both HSE06 and r²SCAN by 0.2, apart from two sites in Si₃N₄. Where we compared them, HSE06's gaps of such cells lay from about 1.5 eV under measured ones (SiO₂ and AlN) to about 1 over (Nb₂O₅), so whether a level near an edge is in a real film's gap isn't settled.", "check_against_measurements": "In HSE06, eleven vertical levels in amorphous oxides were 0.9 eV from measured absorption, photoemission and detrapping energies (root mean square), which misses our bar of 0.6, though an absorption also has the attraction that these leave out. The error in a change was 1.2 eV, against 2.1 for predicting none. HSE06's thermodynamic levels in two silicate glasses failed against redox potentials in melts: under 80% of pairs were in order, and changes were worse than predicting none. A melt compensates each charge and these cells don't, and the errors follow the defect's charge, by about 1 eV for each unit.", "definitions": "A level is the Fermi level at which two relaxed charges are equal in energy, whatever barrier lies between them. A vertical level keeps the atoms of its first charge, and has no attraction between electron and hole. Each method's edges are its own highest filled and lowest empty levels of the same cell with nothing added. They can be tail states, and they and the film's own traps can lie on the miscoordinated atoms that a fast quench leaves. U is the level at which a charge gains an electron less that at which it loses one. It is given only at sites where every carrier is on or beside the defect, and the spin on the Ni changes in both steps with no bond between anions made or broken, so its mean needn't be the difference of the mean levels. A carrier counts as spread if under about half of it lies in a sphere of 15 atoms' volume. So small a cell can't hold a shallow, hydrogen-like state. A state with no unpaired electron is spin-restricted. Some vertical levels' final states were also tried with two unpaired electrons, of parallel or opposed spins, and the lowest that is on or beside the defect counts. Each method has its own state of each charge, which is the lowest that it found before any correction, except that one with a spread carrier has to be 0.7 eV lower to count, and one with a carrier trapped elsewhere 0.5 eV. Charges that weren't tried can be lower, as the film itself can trap further carriers. A bond is any contact within 0.45 Å of the covalent radii's sum that no third atom bridges at over 80°. But two cations, or two anions, that have two N or O neighbours in common count as bonded only if they share a filled orbital near the gap. Formation energies have the Fermi level at the method's own valence edge, and exchange atoms with fcc Ni. They leave out what the glass itself gained, where undoing the defect shows a gain. If the Ni held all the change, its formal valence would be the charge.", "charges_tried": ["+4", "+3", "+2", "+1", "0"], "sites": 6, "levels": [{"charges": "+4/+3", "above_valence_edge_in_hse06_ev": {"mean": 0.35, "standard_deviation": 0.66, "sites": 6}, "below_conduction_edge_in_hse06_ev": {"mean": 1.77, "standard_deviation": 0.66, "sites": 6}, "above_valence_edge_by_site_in_hse06_ev": [1.19, 0.77, -0.68, 0.02, 0.65, 0.12], "above_valence_edge_where_all_carriers_are_on_or_beside_the_defect_in_hse06_ev": {"mean": -0.33, "standard_deviation": 0.49, "sites": 2}, "above_valence_edge_in_r2scan_ev": {"mean": -0.43, "standard_deviation": 0.13, "sites": 6}, "notes_on_hse06": ["At 4 of the 6 sites a carrier lies mainly on the film's atoms beyond the defect's first neighbours at charge +4, in a trap that the film has anyway or that the defect made.", "At 1 of the 6 sites it lies below the valence edge, so charge +4 is at best metastable."]}, {"charges": "+3/+2", "above_valence_edge_in_hse06_ev": {"mean": 0.84, "standard_deviation": 0.21, "sites": 6}, "below_conduction_edge_in_hse06_ev": {"mean": 1.28, "standard_deviation": 0.19, "sites": 6}, "above_valence_edge_by_site_in_hse06_ev": [0.64, 0.69, 1.11, 0.74, 1.11, 0.75], "above_valence_edge_in_r2scan_ev": {"mean": 0.58, "standard_deviation": 0.22, "sites": 6}}, {"charges": "+2/+1", "above_valence_edge_in_hse06_ev": {"mean": 2.52, "standard_deviation": 0.26, "sites": 2}, "below_conduction_edge_in_hse06_ev": {"mean": -0.37, "standard_deviation": 0.18, "sites": 2}, "above_valence_edge_by_site_in_hse06_ev": [null, 2.33, null, null, 2.7, null], "above_valence_edge_in_r2scan_ev": {"mean": 1.59, "standard_deviation": 0.2, "sites": 2}, "notes_on_hse06": ["At 4 of the 6 sites there is no value, as a carrier is spread over the cell at charge +1.", "At 2 of the 6 sites it lies above the conduction edge, so charge +1 is at best metastable."]}, {"charges": "+1/0", "above_valence_edge_in_hse06_ev": {"mean": 2.98, "sites": 1}, "below_conduction_edge_in_hse06_ev": {"mean": -0.77, "sites": 1}, "above_valence_edge_by_site_in_hse06_ev": [null, null, null, null, 2.98, null], "above_valence_edge_in_r2scan_ev": {"mean": 1.99, "sites": 1}, "notes_on_hse06": ["At 4 of the 6 sites there is no value, as a carrier is spread over the cell at charge +1 and 0.", "At 1 of the 6 sites there is no value, as a carrier is spread over the cell at charge 0.", "At 1 of the 6 sites it lies above the conduction edge, so charge 0 is at best metastable."]}, {"charges": "+4/+2", "above_valence_edge_in_hse06_ev": {"mean": 0.59, "standard_deviation": 0.29, "sites": 6}, "below_conduction_edge_in_hse06_ev": {"mean": 1.53, "standard_deviation": 0.28, "sites": 6}, "above_valence_edge_by_site_in_hse06_ev": [0.92, 0.73, 0.21, 0.38, 0.88, 0.44], "above_valence_edge_where_all_carriers_are_on_or_beside_the_defect_in_hse06_ev": {"mean": 0.3, "standard_deviation": 0.12, "sites": 2}, "above_valence_edge_in_r2scan_ev": {"mean": 0.08, "standard_deviation": 0.09, "sites": 6}, "notes_on_hse06": ["At 4 of the 6 sites a carrier lies mainly on the film's atoms beyond the defect's first neighbours at charge +4, in a trap that the film has anyway or that the defect made."]}], "vertical_levels": [{"from_charge": "+4", "to_charge": "+3", "above_valence_edge_in_hse06_ev": {"mean": 1.28, "standard_deviation": 0.45, "sites": 2}, "below_conduction_edge_in_hse06_ev": {"mean": 0.88, "standard_deviation": 0.51, "sites": 2}, "above_valence_edge_by_site_in_hse06_ev": [null, null, 0.96, 1.6, null, null], "notes_on_hse06": ["At 4 of the 6 sites there is no value, as a carrier lay away from the defect, the orbital nearest the gap wasn't the defect's, the changed state wasn't found on it, or a calculation failed. Any mean leaves such sites out."]}, {"from_charge": "+3", "to_charge": "+4", "above_valence_edge_in_hse06_ev": {"mean": -0.7, "sites": 1}, "below_conduction_edge_in_hse06_ev": {"mean": 2.9, "sites": 1}, "above_valence_edge_by_site_in_hse06_ev": [null, null, -0.7, null, null, null], "notes_on_hse06": ["At 5 of the 6 sites there is no value, as a carrier lay away from the defect, the orbital nearest the gap wasn't the defect's, the changed state wasn't found on it, or a calculation failed. Any mean leaves such sites out.", "At 1 of the 6 sites it lies within the valence band."]}, {"from_charge": "+3", "to_charge": "+2", "above_valence_edge_in_hse06_ev": {"mean": 2.01, "standard_deviation": 0.3, "sites": 5}, "below_conduction_edge_in_hse06_ev": {"mean": 0.09, "standard_deviation": 0.3, "sites": 5}, "above_valence_edge_by_site_in_hse06_ev": [1.98, 1.54, 2.36, 2.09, null, 2.08], "notes_on_hse06": ["At 2 of the 6 sites it lies within the conduction band.", "At 1 of the 6 sites there is no value, as a carrier lay away from the defect, the orbital nearest the gap wasn't the defect's, the changed state wasn't found on it, or a calculation failed. Any mean leaves such sites out."]}, {"from_charge": "+2", "to_charge": "+3", "above_valence_edge_in_hse06_ev": {"mean": -0.42, "standard_deviation": 0.2, "sites": 5}, "below_conduction_edge_in_hse06_ev": {"mean": 2.54, "standard_deviation": 0.18, "sites": 5}, "above_valence_edge_by_site_in_hse06_ev": [-0.46, null, -0.07, -0.55, -0.45, -0.55], "notes_on_hse06": ["At 5 of the 6 sites it lies within the valence band.", "At 1 of the 6 sites there is no value, as a carrier lay away from the defect, the orbital nearest the gap wasn't the defect's, the changed state wasn't found on it, or a calculation failed. Any mean leaves such sites out."]}, {"from_charge": "+1", "to_charge": "+2", "above_valence_edge_in_hse06_ev": {"mean": 1.32, "standard_deviation": 0.0, "sites": 2}, "below_conduction_edge_in_hse06_ev": {"mean": 0.83, "standard_deviation": 0.08, "sites": 2}, "above_valence_edge_by_site_in_hse06_ev": [null, 1.32, null, null, 1.32, null], "notes_on_hse06": ["At 4 of the 6 sites there is no value, as a carrier lay away from the defect, the orbital nearest the gap wasn't the defect's, the changed state wasn't found on it, or a calculation failed. Any mean leaves such sites out."]}, {"from_charge": "0", "to_charge": "+1", "above_valence_edge_in_hse06_ev": {"mean": 1.86, "sites": 1}, "below_conduction_edge_in_hse06_ev": {"mean": 0.35, "sites": 1}, "above_valence_edge_by_site_in_hse06_ev": [null, null, null, null, 1.86, null], "notes_on_hse06": ["At 5 of the 6 sites there is no value, as a carrier lay away from the defect, the orbital nearest the gap wasn't the defect's, the changed state wasn't found on it, or a calculation failed. Any mean leaves such sites out."]}], "u_by_charge_in_hse06_ev": {"+3": {"mean": 1.25, "standard_deviation": 0.75, "sites": 2}, "+2": {"mean": 1.62, "standard_deviation": 0.04, "sites": 2}, "+1": {"mean": 0.28, "sites": 1}}, "states_in_hse06": [{"charge": "+4", "sites_by_where_its_carriers_lie": {"some trapped elsewhere in the film": 4, "on or beside the defect": 2}, "sites_where_it_is_the_lowest_of_the_charges_tried_somewhere_in_the_gap": 5, "sites_by_unpaired_electrons": {"2": 4, "4": 1, "0": 1}, "sites_by_element_with_most_spin": {"Ni": 5}, "sites_with_a_new_bond_between_anions": {"O–O": 3}, "the_guests_spin_and_bonds_are_of": "the 2 of these sites with no carrier elsewhere", "spin_on_the_added_Ni_where_the_state_has_unpaired_electrons": {"mean": 2.08, "sites": 1}, "bonds_of_the_added_Ni": {"O": {"mean_number": 6.0, "mean_length_angstrom": 1.95}}, "formation_energy_in_r2scan_ev": {"mean": -3.02, "standard_deviation": 0.81, "sites": 6}}, {"charge": "+3", "sites_by_where_its_carriers_lie": {"on or beside the defect": 6}, "sites_where_it_is_the_lowest_of_the_charges_tried_somewhere_in_the_gap": 4, "sites_by_unpaired_electrons": {"1": 6}, "sites_by_element_with_most_spin": {"Ni": 6}, "spin_on_the_added_Ni_where_the_state_has_unpaired_electrons": {"mean": 0.93, "standard_deviation": 0.03, "sites": 6}, "bonds_of_the_added_Ni": {"O": {"mean_number": 5.2, "mean_length_angstrom": 1.93}}, "formation_energy_in_r2scan_ev": {"mean": -3.44, "standard_deviation": 0.88, "sites": 6}}, {"charge": "+2", "sites_by_where_its_carriers_lie": {"on or beside the defect": 6}, "sites_where_it_is_the_lowest_of_the_charges_tried_somewhere_in_the_gap": 6, "sites_by_unpaired_electrons": {"2": 6}, "sites_by_element_with_most_spin": {"Ni": 6}, "spin_on_the_added_Ni_where_the_state_has_unpaired_electrons": {"mean": 1.71, "standard_deviation": 0.01, "sites": 6}, "bonds_of_the_added_Ni": {"O": {"mean_number": 5.3, "mean_length_angstrom": 2.08}}, "formation_energy_in_r2scan_ev": {"mean": -2.86, "standard_deviation": 0.69, "sites": 6}}, {"charge": "+1", "sites_by_where_its_carriers_lie": {"some spread over the cell": 4, "on or beside the defect": 2}, "sites_where_it_is_the_lowest_of_the_charges_tried_somewhere_in_the_gap": 0, "sites_by_unpaired_electrons": {"1": 2}, "sites_by_element_with_most_spin": {"Ni": 2}, "spin_on_the_added_Ni_where_the_state_has_unpaired_electrons": {"mean": 1.02, "standard_deviation": 0.02, "sites": 2}, "bonds_of_the_added_Ni": {"O": {"mean_number": 4.0, "mean_length_angstrom": 2.08}}, "formation_energy_in_r2scan_ev": {"mean": -0.99, "standard_deviation": 0.09, "sites": 2}}, {"charge": "0", "sites_by_where_its_carriers_lie": {"some spread over the cell": 5, "on or beside the defect": 1}, "sites_where_it_is_the_lowest_of_the_charges_tried_somewhere_in_the_gap": 0, "sites_by_unpaired_electrons": {"0": 1}, "bonds_of_the_added_Ni": {"O": {"mean_number": 2.0, "mean_length_angstrom": 1.82}, "In": {"mean_number": 2.0, "mean_length_angstrom": 2.46}}, "formation_energy_in_r2scan_ev": {"mean": 0.94, "sites": 1}}], "film": {"cells": 6, "atoms_in_a_cell": {"In": 42, "O": 63}, "atoms_of_all_its_cells_by_number_of_bonds_in_r2scan": {"In": {"4": 3, "5": 90, "6": 153, "7": 6}, "O": {"3": 90, "4": 288}}, "density_in_r2scan_rvv10_g_per_cm3": 7.04, "static_dielectric_constant_in_r2scan": 15.31, "electronic_dielectric_constant_in_r2scan": 4.63, "gap_in_hse06_ev": 2.12, "gap_in_r2scan_ev": 1.12, "cells_found_to_trap_one_hole_stably_with_nothing_added_in_hse06": "6 of 6", "level_of_that_hole_above_valence_edge_in_hse06_ev": {"mean": 0.68, "standard_deviation": 0.09, "sites": 6}, "cells_found_to_trap_one_electron_stably_with_nothing_added_in_hse06": "0 of 6"}, "run_times": ["a batch of r²SCAN relaxations in our DFT code, 188 runs (105 to 106 atoms): 16 to 1,258 s each on 16 vCPUs (AMD EPYC, Intel Xeon).", "a batch of r²SCAN single points in our DFT code, 6 runs (105 atoms): 11 to 14 s each on 16 vCPUs (AMD EPYC).", "a batch of HSE06 relaxations in our DFT code, 45 runs (105 to 106 atoms): 86 to 2,591 s each on 16 vCPUs (AMD EPYC).", "a batch of HSE06 single points in our DFT code, 12 runs (105 to 106 atoms): 35 to 1,593 s each on 16 vCPUs (AMD EPYC).", "a further HSE06 relaxation in our DFT code, 8 runs (106 atoms): 628 to 1,904 s each on 16 vCPUs (Intel Xeon).", "a further r²SCAN relaxation in our DFT code, 4 runs (106 atoms): 59 to 135 s each on 16 vCPUs (Intel Xeon).", "a further HSE06 single point in our DFT code, 2 runs (106 atoms): 2,389 to 2,401 s each on 8 vCPUs (Intel Xeon).", "a further HSE06 relaxation in our DFT code, 2 runs (106 atoms): 2,666 to 2,731 s each on 8 vCPUs (Intel Xeon)."]}